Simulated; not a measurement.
{"material": "amorphous Ta₅₈Nb₂₈Hf₁₄ oxide", "nominal_atomic_percent": {"Hf": 4.08, "Nb": 8.16, "O": 70.85, "Ta": 16.91}, "how_its_cells_were_made": "The learned potential PET-MAD-S 1.6 cooled 6 melts of about 98 atoms (starting temperature 4300 to 4500 K) at 94 to 99 K/ps, with its pressure corrected to DFT's, to 45% of their starting temperature, and then to 300 K in a few ps. VASP, in r²SCAN+rVV10 without spin, then relaxed each glass's atoms and volume at 0 K. Springs kept the hot anions from pairing. So fast a quench leaves more disorder than a real glass has, and the composition may really crystallise or unmix.", "cell": "Number 4 of 6. One cell's values scatter about the glass's.", "atoms_in_the_cell": {"Hf": 4, "Nb": 8, "O": 68, "Ta": 16}, "structure": {"method": "A learned potential's quench, last relaxed in r²SCAN+rVV10 by our DFT code.", "cubic_cell_side_angstrom": 10.987, "positions_angstrom": {"Hf": [[0.93, 8.69, 10.45], [4.87, 8.16, 3.84], [8.31, 5.97, 6.54], [8.47, 7.58, 2.65]], "Nb": [[2.19, 0.6, 8.57], [4.43, 8.85, 0.61], [6.71, 3.42, 3.89], [9.21, 1.17, 4.35], [2.02, 7.09, 2.11], [10.0, 9.0, 5.56], [1.22, 4.92, 10.31], [2.66, 5.08, 4.44]], "O": [[3.08, 3.62, 3.39], [10.0, 8.32, 10.23], [3.91, 10.66, 1.0], [3.34, 8.47, 2.44], [3.4, 8.04, 7.86], [7.45, 1.78, 5.34], [4.98, 7.01, 5.56], [6.82, 7.57, 3.62], [10.33, 5.53, 5.94], [5.37, 9.47, 10.02], [9.28, 10.71, 5.67], [7.27, 3.45, 7.82], [9.47, 6.09, 8.3], [8.57, 7.82, 6.14], [9.45, 5.65, 2.75], [4.84, 3.03, 8.07], [5.68, 9.27, 2.03], [8.12, 4.83, 4.93], [2.72, 3.93, 9.85], [1.78, 6.8, 6.29], [9.86, 8.4, 3.85], [0.73, 10.48, 0.33], [5.16, 10.31, 4.11], [6.46, 0.62, 1.03], [7.29, 5.54, 9.88], [2.37, 2.21, 7.48], [8.25, 0.36, 3.0], [10.89, 1.15, 3.56], [5.82, 2.0, 3.08], [6.68, 0.54, 7.87], [8.02, 4.0, 0.83], [4.73, 1.16, 6.03], [3.27, 4.63, 6.18], [4.39, 5.56, 8.4], [0.85, 9.5, 5.38], [3.56, 0.69, 9.58], [1.71, 1.85, 1.61], [6.22, 4.77, 2.59], [7.68, 8.18, 9.14], [8.55, 9.24, 1.51], [5.74, 3.61, 5.45], [0.71, 1.43, 9.49], [1.13, 4.58, 8.08], [10.96, 3.58, 2.68], [10.18, 5.67, 10.98], [8.64, 3.02, 3.32], [5.99, 8.88, 7.38], [8.07, 10.63, 10.09], [1.22, 6.19, 3.57], [10.98, 8.19, 7.27], [3.41, 0.9, 3.27], [0.13, 3.46, 0.05], [2.76, 10.63, 6.92], [6.6, 6.03, 7.55], [5.24, 6.9, 0.73], [3.74, 6.29, 3.48], [9.59, 1.33, 0.82], [2.0, 5.59, 0.87], [1.45, 9.67, 8.69], [1.05, 3.84, 4.76], [1.02, 6.69, 9.36], [9.87, 2.72, 5.48], [1.96, 1.23, 5.07], [5.45, 4.17, 10.63], [7.92, 6.78, 0.82], [0.59, 7.96, 1.47], [3.36, 9.06, 5.21], [2.8, 8.08, 0.02]], "Ta": [[8.21, 10.98, 1.01], [3.53, 0.08, 5.12], [6.38, 5.39, 0.78], [6.28, 2.07, 6.77], [6.78, 9.88, 8.9], [1.94, 8.82, 6.84], [10.03, 4.19, 4.4], [6.02, 4.53, 8.81], [0.44, 1.32, 0.36], [1.64, 2.25, 3.52], [0.39, 6.22, 7.44], [9.72, 4.35, 1.33], [5.02, 7.27, 7.32], [3.07, 3.84, 7.89], [5.1, 0.26, 2.38], [8.81, 6.94, 10.01]]}}, "density": {"method": "The volume that VASP's r²SCAN+rVV10 gave after the learned potential's quench.", "known_error": "It was 4% from the measured density (root mean square) in 45 oxide glasses and dense films.", "g_per_cm3": 6.81}, "thermal_conductivity": {"method": "Calculated by the harmonic theory of Allen and Feldman, in r²SCAN+rVV10 without spin, by our plane-wave PAW DFT code. That relaxed the cell's atoms again at its volume, to 0.003 eV/Å, and found its force constants by perturbation theory, at 500 eV and Γ. They were interpolated to 4×4×4 wavevectors, with the long-ranged forces of the Born charges. A mode's diffusivity sums its couplings to the others by the heat flux, and we gave that sum's delta function a Gaussian's standard deviation of 1.2 meV, which is four spacings of the lower half of the modes. The modes have Bose–Einstein statistics, and the structure is frozen at every temperature. Anharmonicity, the long free paths of sound waves, any electrons' heat and a film's interfaces are left out.", "known_error": "It usually reads low, and it failed its check on films. For about 55 bulk oxide glasses at room temperature, it gave a median 0.8 of the measured value, and 0.65 to 1.1 for eight in ten. About a quarter of those were measured as diffusivities, which we multiplied by our own heat capacities. For 19 oxide and nitride films the median was 0.8 too, but that range was 0.5 to 1.6, and it predicted the changes between one laboratory's films no better than assuming none. In–Zn and In–Ga–Zn oxides read 0.45 to 0.75, and no oxide of Hf or Zr could be checked. Other temperatures are nearly unchecked, and the cold values can be much lower still, as Si₃N₄'s was at 100 K.", "at_300_k_w_per_m_k": 0.662, "along_x_y_and_z_at_300_k_w_per_m_k": [0.618, 0.669, 0.699], "by_temperature_w_per_m_k": {"100 K": 0.343, "150 K": 0.463, "200 K": 0.551, "250 K": 0.615, "300 K": 0.662, "400 K": 0.723, "500 K": 0.758, "600 K": 0.779}}, "dielectric_response": {"method": "Perturbation theory in r²SCAN+rVV10 by our DFT code, on a shifted 2×2×2 mesh, with the ions' part from the harmonic modes at Γ. One soft mode can dominate that part in a cell.", "known_error": "These weren't themselves checked against measurements. In 356 oxide cells both constants were a median 2% above those of a method in VASP, whose static constant erred by about 25% against measured oxides. That one was 1.6 to 1.8 times too high for five of nine films with much La or Zr, and only 0.4 to 0.6 of the four highest measured constants, those of Nb₂O₅, SrTa₂O₆, LaLuO₃ and a bismuth borate.", "electronic_dielectric_constant": 4.33, "static_dielectric_constant": 19.9, "mean_born_charges_e": {"Hf": 5.41, "Nb": 5.8, "O": -2.45, "Ta": 6.15}}, "run_times": ["r²SCAN+rVV10 relaxation, perturbation theory with a field and Allen–Feldman sums in our DFT code (96 atoms): 593 s on 16 vCPUs (AMD EPYC)."]}